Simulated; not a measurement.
{"formula": "C16H12Cl2O2S", "space_group": "P-1", "property": "band gap", "method": {"name": "HSE06, without phonons or spin–orbit coupling, but for the values that name the coupling", "program": "dft", "known_error": ""}, "notes": ["HSE06's band edges were sought on its k-mesh, at points where the ground state's bands lie at or near their edges, and where its own levels pointed to a narrower gap. So a place that symmetry doesn't fix is usually taken from those bands, and is only rough.", "Coordinates of k are in the reciprocal axes of the conventional cell."], "structure": {"cell": {"a": 7.31, "b": 9.727, "c": 11.025, "alpha": 71.9, "beta": 86.11, "gamma": 69.44}, "sites": [["C", "2i", 0.0103, 0.4606, 0.3263], ["C", "2i", 0.0133, 0.6574, 0.8455], ["C", "2i", 0.0249, 0.2132, 0.1133], ["C", "2i", 0.0389, 0.3271, 0.2785], ["C", "2i", 0.1134, 0.0631, 0.1909], ["C", "2i", 0.127, 0.1764, 0.355], ["C", "2i", 0.1641, 0.0456, 0.3164], ["C", "2i", 0.2493, 0.9177, 0.4284], ["C", "2i", 0.2611, 0.9775, 0.5243], ["C", "2i", 0.2881, 1.0026, 0.7374], ["C", "2i", 0.3346, 0.9107, 0.6557], ["C", "2i", 0.3601, 0.9412, 0.8629], ["C", "2i", 0.4517, 0.7549, 0.7045], ["C", "2i", 0.4584, 0.3127, 0.6219], ["C", "2i", 0.4794, 0.3085, 0.1692], ["C", "2i", 0.4755, 0.7862, 0.9082], ["H", "2i", 0.0357, 0.5622, 0.5753], ["H", "2i", 0.0855, 0.5434, 0.9108], ["H", "2i", 0.0966, 0.4343, 0.7341], ["H", "2i", 0.1459, 0.4846, 0.3253], ["H", "2i", 0.1366, 0.9652, 0.1574], ["H", "2i", 0.1898, 0.1212, 0.703], ["H", "2i", 0.3233, 1.012, 0.9261], ["H", "2i", 0.3588, 0.3081, 0.5551], ["H", "2i", 0.3893, 0.4292, 0.1319], ["H", "2i", 0.4113, 0.4274, 0.6331], ["H", "2i", 0.4687, 0.2248, 0.7135], ["H", "2i", 0.492, 0.6813, 0.6436], ["O", "2i", 0.1728, 0.717, 0.3448], ["O", "2i", 0.1887, 0.1356, 0.4797], ["S", "2i", 0.3013, 0.7222, 0.4417], ["Cl", "2i", 0.0472, 0.7559, 0.0434], ["Cl", "2i", 0.438, 0.2913, 0.9339]], "relaxed_in": "r²SCAN+rVV10", "starting_structure": "a measured one from the Crystallography Open Database"}, "values": {"band_gap_eV": 3.48, "gap_type": "indirect", "valence_top_at": "near k = (0.37, 0.41, 0.42)", "conduction_bottom_at": "near k = (0.2, −0.25, 0.08)", "least_direct_gap_eV": 3.51, "least_direct_gap_at": "near k = (0.33, 0.17, 0.17)", "band_gap_with_spin_orbit_eV": 3.48}, "ground_state": {"method": "r²SCAN+rVV10", "program": "dft", "energy_above_hull_meV_per_atom": 238, "band_gap_eV": 2.82, "magnetic_order": "none"}, "notes_on_the_results": {"notes": ["Spin–orbit coupling doesn't change the gap in r²SCAN on this structure, and so is taken not to change HSE06's.", "The remaining notes are on the crystal's structure and ground state.", "Its volume ends 6% smaller than in the measured structure from which it began. The calculation leaves out thermal and zero-point expansion."]}, "run_times": {"this_property": ["HSE06 single point with band energies (66 atoms, 18 k-points, bands at 9 k-points): 58 s on 32 vCPUs (Intel Xeon).", "r²SCAN single point, 2 runs (66 atoms): 12 s (18 k-points) and 14 s (60 k-points) on 16 vCPUs.", "r²SCAN single point with band energies, 2 runs (66 atoms, 18 k-points): 34 s (bands at 46 k-points) and 48 s (bands at 66 k-points) on 16 vCPUs (Intel Xeon).", "r²SCAN+SOC single point with band energies (66 atoms, 18 k-points, with a search for the band edges over many further k-points): 51 s on 16 vCPUs (Intel Xeon).", "Together these used 73 vCPU-minutes.", "Of these, the runs added for a study of the band edges with spin–orbit coupling (methods run: r²SCAN, r²SCAN+SOC) used 42 vCPU-minutes.", "A calculation may also rest on runs that weren't added for it."]}}